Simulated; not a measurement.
{"title": "On ZnF₂(110), one Zn atom takes 1 Br in exchange for the surface's halide", "sort": "ligand exchange", "process": "A model of a step in thermal atomic layer etching. Materials and reagents are varied systematically, so this pair needn't be a known or workable etch.", "surface": "ZnF₂(110). The reacting atom is one of the top Zn atoms, chosen for its low coordination. It starts with 5 F as neighbours, of which no F is terminal.", "notation": "Each energy is that of its equation's right side less the left, so it's negative where energy is released. What isn't in square brackets is a gas.", "series": [{"series": "On fluorides and fluorinated surfaces, a metal atom takes 1 Br in exchange for the surface's halide", "what_changes": "the surface", "here": "ZnF₂(110)"}, {"series": "On the (110) face of a rutile difluoride, a metal atom takes 1 Br in exchange for the surface's halide", "what_changes": "the compound", "here": "ZnF₂"}, {"series": "On ZnF₂(110), one Zn atom takes 1 of an anionic ligand in exchange for the surface's halide", "what_changes": "the ligand", "here": "Br"}, {"series": "On ZnF₂(110), one Zn atom takes one Br after another", "what_changes": "their number", "here": 1}], "method": {"slab": "The slab was cut from the crystal, at r²SCAN+rVV10's lattice, as a stoichiometric and nonpolar one whose ending the learned potential PET-MAD chose. Both its sides were relaxed in r²SCAN+rVV10 before its lowest atoms were held. For this record DFT relaxed all but the 40 held atoms of the slab's 144 (Zn₄₈F₉₆), in a periodic cell of 13.24 by 14.13 Å at 62° (1.65 nm²) that is 30 Å high.", "dft": "Plane-wave PAW DFT in our DFT code, with a cutoff of 570 eV (around which the plane waves fade out), the Γ point alone, Gaussian smearing of 0.02 eV and a dipole correction. Each gas is one molecule in a box, at the same cutoff. Structures were converged on r²SCAN+rVV10's own forces, to 0.03 eV/Å unless a doubt says otherwise, by our optimiser, in which a learned potential only chooses the next point. Each energy is then a single point with a search for lower electronic states, magnetic ones included. The values in HSE06-D3(BJ), rev-vdW-DF2, RPBE and ωB97M-V are such single points on r²SCAN+rVV10's structures, and not those methods' own minima or saddles. RPBE has no dispersion term, so can put a state that dispersion binds, as it does a large adsorbed molecule, far too high.", "search": "Each changed surface was searched with the potential PET-MAD-S 1.6, learned from r²SCAN without spin, with D3(BJ) added, in 144 to 624 relaxations from random starts, short hot dynamics, ligands placed anew and hops of anions. Only forms in which every ligand is whole and bonded to the reacting atom, and no other metal atom has moved by over 1.6 Å, were counted. Those counts include a deeper search, from new starts and with more moves of anions, for the surface without its Zn atom and 2 F. The vacancy was also searched without the limit on moves. Molecules' shapes and spins were searched with the learned potential OrbMol-v2. DFT relaxed the lowest one or few of each, and its own lowest is given. A lower form may exist.", "crystal": "The bulk crystal is ZnF₂ in the space group P4_2/mnm, relaxed in r²SCAN+rVV10, with a 5×5×7 mesh of k-points."}, "known_errors": ["This sort missed our check against the temperatures at which chlorosilanes and TiCl₄ begin to etch fluoride powders, which tests only an order. Over 17 cases, the energy of an atom's whole removal from one flat face in r²SCAN+rVV10 put 28 of 38 like pairs (74%) in the measured order, where the mark was 75% and chance gives 50%. Those cases rest on seven slabs, and no other ligand or sort of surface was tested.", "A search with twice the effort and another seed led DFT to a form of one of the changed surfaces over 0.1 eV lower in 11 of 46 repeated cases (by up to 1.33 eV). Those repeats were made without any deeper search. On halides, slabs with 1.5 to 2.1 times the atoms changed 12 cases' energies by 0.076 eV on average (2.1% of their mean size), and by at most 0.22. VASP, on the same structures and where it found the same total moments, changed 26 cases' energies by 0.035 eV on average (1.3% of their mean size), and by at most 0.18. A finer k-mesh changed 24 cases' energies by 0.007 eV on average (0.2% of their mean size), and by at most 0.08.", "With two or more ligands on the atom, one search alone can miss a far lower form. ", "Molecules and crystals passed our check of the changes between like cases, against measured or tabulated enthalpies, which include the vibrations that these energies lack. r²SCAN+rVV10's mean errors, with their shares of the enthalpies' mean size, were 0.17 eV (5%) for 19 sublimations of halides, 0.10 eV (9%) for 13 gaseous dimers and adducts, 0.31 eV (33%) for 9 gas reactions that each exchange two to four F for Cl (half of it from InF₃ alone) and 0.33 eV (35%) for 4 reactions that form gaseous acetylacetonates. In the first two groups its values mostly lie above the enthalpies. On r²SCAN+rVV10's structures the four shares were 4, 8, 50 and 52% in HSE06-D3(BJ); 11, 10, 39 and 46% in rev-vdW-DF2; 43, 42, 41 and 53% in RPBE; 4, 5, 35 and 24% in ωB97M-V.", "Energies are electronic ones, extrapolated to no smearing, with no zero-point, thermal or entropy terms and no spin–orbit coupling. They hold for this slab and coverage, and the slab's size wasn't varied for this case.", "These are differences between minima. No barrier was calculated, nor any decomposition of the ligands, and each gas is the one written molecule, though some would condense or form larger ones."], "values": [{"quantity": "energy to take up the last ligand from its acid", "definition": "[the starting surface] + HBr → [the surface with 1 Br on its Zn atom and 1 F fewer] + HF", "eV": {"r²SCAN+rVV10": -0.42, "HSE06-D3(BJ)": -0.5, "rev-vdW-DF2": -0.44, "RPBE": -0.2, "ωB97M-V": -0.45}, "agreement": "The 4 methods with dispersion agree on the sign, and span 0.08 eV, or 19% of r²SCAN+rVV10's value. RPBE, without dispersion, has the same sign as r²SCAN+rVV10."}, {"quantity": "energy for the atom to leave with its ligands", "definition": "[the surface with 1 Br on its Zn atom and 1 F fewer] → [the surface without its Zn atom and 2 F] + ZnFBr", "eV": {"r²SCAN+rVV10": 3.61, "HSE06-D3(BJ)": 3.17, "rev-vdW-DF2": 2.76, "RPBE": 1.23, "ωB97M-V": 3.44}, "agreement": "The 4 methods with dispersion agree on the sign, and span 0.85 eV, or 24% of r²SCAN+rVV10's value. RPBE, without dispersion, has the same sign as r²SCAN+rVV10."}, {"quantity": "energy for the atom to leave as its plain halide", "definition": "[the starting surface] → [the surface without its Zn atom and 2 F] + ZnF₂", "eV": {"r²SCAN+rVV10": 4.03, "HSE06-D3(BJ)": 3.59, "rev-vdW-DF2": 3.09, "RPBE": 1.83, "ωB97M-V": 3.85}, "agreement": "The 4 methods with dispersion agree on the sign, and span 0.94 eV, or 23% of r²SCAN+rVV10's value. RPBE, without dispersion, has the same sign as r²SCAN+rVV10."}, {"quantity": "energy of the whole removal from this site", "definition": "[the starting surface] + HBr → [the surface without its Zn atom and 2 F] + ZnFBr + HF", "eV": {"r²SCAN+rVV10": 3.19, "HSE06-D3(BJ)": 2.67, "rev-vdW-DF2": 2.31, "RPBE": 1.03, "ωB97M-V": 2.99}, "agreement": "The 4 methods with dispersion agree on the sign, and span 0.88 eV, or 28% of r²SCAN+rVV10's value. RPBE, without dispersion, has the same sign as r²SCAN+rVV10."}, {"quantity": "energy of the vacancy's healing", "definition": "[the surface without its Zn atom and 2 F] → [the surface without its Zn atom and 2 F, with its other metal atoms free to change sites]", "eV": {"HSE06-D3(BJ)": -0.65, "rev-vdW-DF2": -0.64, "RPBE": -0.57, "ωB97M-V": -0.68}}, {"quantity": "energy of the whole removal from the bulk crystal", "definition": "[one Zn atom's share of the bulk crystal] + HBr → ZnFBr + HF", "eV": {"r²SCAN+rVV10": 2.01, "HSE06-D3(BJ)": 1.66, "rev-vdW-DF2": 1.39, "RPBE": 0.48, "ωB97M-V": 1.86}, "agreement": "The 4 methods with dispersion agree on the sign, and span 0.62 eV, or 31% of r²SCAN+rVV10's value. RPBE, without dispersion, has the same sign as r²SCAN+rVV10."}, {"quantity": "energy to take up the last ligand from another reagent", "definition": "[the starting surface] + SiBr₄ → [the surface with 1 Br on its Zn atom and 1 F fewer] + SiFBr₃", "eV": {"r²SCAN+rVV10": -0.97, "HSE06-D3(BJ)": -0.91, "rev-vdW-DF2": -0.92, "RPBE": -0.66, "ωB97M-V": -0.98}, "agreement": "The 4 methods with dispersion agree on the sign, and span 0.07 eV, or 7% of r²SCAN+rVV10's value. RPBE, without dispersion, has the same sign as r²SCAN+rVV10."}, {"quantity": "energy of the whole removal from this site by that reagent", "definition": "[the starting surface] + SiBr₄ → [the surface without its Zn atom and 2 F] + ZnFBr + SiFBr₃", "eV": {"r²SCAN+rVV10": 2.64, "HSE06-D3(BJ)": 2.26, "rev-vdW-DF2": 1.83, "RPBE": 0.57, "ωB97M-V": 2.45}, "agreement": "The 4 methods with dispersion agree on the sign, and span 0.81 eV, or 31% of r²SCAN+rVV10's value. RPBE, without dispersion, has the same sign as r²SCAN+rVV10."}], "notes": ["The energies of leaving and removal are to the vacancy at the atom's own site. Adding the energy of healing gives them once its neighbours have moved."], "states": {"about": "All of these are r²SCAN+rVV10's, unless a key names another method. An atom's number is its place in the cell, and a bonded neighbour is any atom within about 1.3 times the sum of the covalent radii. A slab's gap and edges are those of the whole thin slab at its k-points, surface states and underside included, so they aren't the material's own. Where a molecule has no bound empty level, its LUMO is a state of its box. The dipole is the whole cell's, and is positive where its positive end is on top. Numbers differ from state to state. Positions are those of the reacting atom, its ligands and their bonded neighbours, or of the atoms around a vacancy, with the vacuum along +z.", "each": [{"state": "the starting surface", "formula": "Zn₄₈F₉₆", "bonded_neighbours_Å": {"Zn43": "F87 1.96, F100 2.00, F120 2.00, F97 2.00, F123 2.00"}, "bonds_that_tie_it_to_the_surface_Å": {"Zn43": [1.96, 2.0, 2.0, 2.0, 2.0]}, "bader_charges_e": {"Zn43": 1.52}, "gap_eV": {"r²SCAN+rVV10": 3.79, "HSE06-D3(BJ)": 5.55}, "band_edges_from_the_vacuum_eV": {"r²SCAN+rVV10": {"highest_filled": -8.34, "lowest_empty": -4.55}, "HSE06-D3(BJ)": {"highest_filled": -9.63, "lowest_empty": -4.08}}, "dipole_e_Å": -0.05, "positions_Å": "Zn43 9.98 6.24 13.81; F87 9.83 6.24 11.85; F97 11.22 4.68 13.87; F100 11.22 7.80 13.88; F120 8.77 4.68 14.12; F123 8.77 7.80 14.12"}, {"state": "the surface with 1 Br on its Zn atom and 1 F fewer", "formula": "Zn₄₈BrF₉₅", "other_starts_relaxed_by_dft_lie_higher_by_eV": [0.09, 0.09, 0.25], "bonded_neighbours_Å": {"Zn43": "F87 2.04, F122 2.07, F119 2.07, F97 2.08, F99 2.08, Br144 2.62"}, "bonds_that_tie_it_to_the_surface_Å": {"Zn43": [2.04, 2.07, 2.07, 2.08, 2.08]}, "ligands'_bonds_to_metal_atoms_Å": ["Br: Br144–Zn22 2.58, Br144–Zn24 2.58, Br144–Zn43 2.62"], "rise_from_its_starting_place_Å": 0.09, "bader_charges_e": {"Zn43": 1.45, "Br144": -0.53}, "gap_eV": {"r²SCAN+rVV10": 3.72, "HSE06-D3(BJ)": 4.94}, "band_edges_from_the_vacuum_eV": {"r²SCAN+rVV10": {"highest_filled": -8.17, "lowest_empty": -4.45}, "HSE06-D3(BJ)": {"highest_filled": -8.91, "lowest_empty": -3.98}}, "dipole_e_Å": 0.07, "positions_Å": "Zn22 13.25 4.60 13.90; Zn24 13.25 7.88 13.90; Zn43 10.27 6.24 13.90; F87 9.83 6.24 11.91; F97 11.28 4.48 13.41; F99 11.28 8.00 13.41; F119 8.90 4.73 14.19; F122 8.90 7.76 14.19; Br144 12.25 6.24 15.62"}, {"state": "HBr", "formula": "HBr", "bonded_neighbours_Å": {"H1": "Br2 1.42"}, "bader_charges_e": {"H1": 0.13, "Br2": -0.13}}, {"state": "HF", "formula": "HF", "bonded_neighbours_Å": {"H1": "F2 0.92"}, "bader_charges_e": {"H1": 0.72, "F2": -0.72}}, {"state": "the surface without its Zn atom and 2 F", "formula": "Zn₄₇F₉₄", "other_starts_relaxed_by_dft_lie_higher_by_eV": [0.1, 0.11], "bonded_neighbours_Å": {"F86": "Zn15 1.92, Zn17 1.93", "F96": "Zn42 1.90, Zn22 1.92", "F99": "Zn24 1.90, Zn43 1.91", "F119": "Zn42 1.91, Zn36 1.92", "Zn43": "F128 1.88, F99 1.91, F90 1.99, F124 2.08, F102 2.10", "Zn36": "F131 1.91, F119 1.92, F121 1.96, F118 2.06, F120 2.14", "Zn38": "F128 1.93, F132 1.93, F131 1.95, F123 2.15, F122 2.17, F121 2.22", "Zn22": "F127 1.92, F96 1.92, F97 1.97, F94 2.00, F95 2.18"}, "gap_eV": {"r²SCAN+rVV10": 3.79, "HSE06-D3(BJ)": 5.56}, "dipole_e_Å": 0.13, "positions_Å": "Zn22 13.20 4.50 13.74; Zn36 6.74 4.86 13.82; Zn38 6.72 7.88 14.09; Zn43 10.00 9.27 13.84; F86 9.79 6.23 11.87; F96 11.29 4.52 13.95; F99 11.41 7.98 13.91; F119 8.34 4.06 14.52"}, {"state": "ZnFBr", "formula": "ZnBrF", "bonded_neighbours_Å": {"Zn1": "F2 1.72, Br3 2.17"}, "bader_charges_e": {"Zn1": 1.15, "Br3": -0.46}, "homo_lumo_gap_eV": {"r²SCAN+rVV10": 5.49, "HSE06-D3(BJ)": 6.31}, "positions_Å": "Zn1 7.89 8.13 8.15; F2 7.02 9.08 9.29; Br3 8.99 6.92 6.71"}, {"state": "ZnF₂", "formula": "ZnF₂", "bonded_neighbours_Å": {"Zn1": "F3 1.71, F2 1.71"}, "bader_charges_e": {"Zn1": 1.36, "F3": -0.68}}, {"state": "the surface without its Zn atom and 2 F, with its other metal atoms free to change sites", "formula": "Zn₄₇F₉₄", "other_starts_relaxed_by_dft_lie_higher_by_eV": [0.11], "bonded_neighbours_Å": {"Zn38": "F122 1.93, F86 1.97, F96 2.01, F120 2.03, F131 2.03", "F86": "Zn38 1.97, Zn15 2.03, Zn17 2.03", "F96": "Zn42 1.98, Zn38 2.01, Zn22 2.12", "F120": "Zn24 2.03, Zn43 2.03, Zn38 2.03", "Zn43": "F122 1.93, F90 1.97, F101 2.01, F120 2.03, F123 2.03", "Zn42": "F82 1.96, F96 1.98, F115 2.00, F93 2.01, F131 2.02", "Zn24": "F128 1.94, F127 1.94, F120 2.03, F98 2.03, F99 2.14, F97 2.14", "Zn36": "F119 1.88, F130 1.91, F117 2.01, F118 2.07, F131 2.07"}, "gap_eV": {"r²SCAN+rVV10": 3.79, "HSE06-D3(BJ)": 5.55}, "dipole_e_Å": 0.3}, {"state": "SiBr₄", "formula": "SiBr₄", "bonded_neighbours_Å": {"Si1": "Br4 2.19, Br3 2.19, Br5 2.19, Br2 2.19"}, "bader_charges_e": {"Si1": 2.72, "Br5": -0.68}}, {"state": "SiFBr₃", "formula": "SiBr₃F", "bonded_neighbours_Å": {"Si1": "F2 1.58, Br3 2.18, Br4 2.18, Br5 2.18"}, "bader_charges_e": {"Si1": 2.94, "F2": -0.86}}]}, "run_times": ["r²SCAN+rVV10 relaxation in our DFT code, with the learned potential PET-MAD choosing the steps, 10 runs (141 to 144 atoms): 34 to 66 s each on 16 vCPUs (AMD EPYC).", "r²SCAN+rVV10 single point in our DFT code, with a search for lower electronic states, 10 runs (141 to 144 atoms): 64 to 95 s each on 16 vCPUs (AMD EPYC).", "search for low forms with the learned potential PET-MAD and D3(BJ), 4 runs (141 to 144 atoms): 1,177 to 4,785 s each on 16 vCPUs (AMD EPYC, Intel Xeon).", "search for low forms with the learned potential PET-MAD and D3(BJ), 2 runs (141 to 144 atoms): 1,988 to 2,667 s each on 32 vCPUs (AMD EPYC, Intel Xeon).", "rev-vdW-DF2 single point in our DFT code, with a search for lower electronic states, 4 runs (141 to 144 atoms): 45 to 59 s each on 16 vCPUs (AMD EPYC).", "RPBE single point in our DFT code, with a search for lower electronic states, 4 runs (141 to 144 atoms): 33 to 44 s each on 16 vCPUs (AMD EPYC).", "HSE06-D3(BJ) single point in our DFT code, with a search for lower electronic states, 3 runs (141 to 144 atoms): 16 to 18 s each on one H200.", "ωB97M-V single point in our DFT code, with a search for lower electronic states, 3 runs (141 to 144 atoms): 41 to 44 s each on one H200.", "search for a molecule's low forms with the learned potential OrbMol-v2, 6 runs (2 to 5 atoms): 9 to 16 s each on 8 vCPUs (AMD EPYC, Intel Xeon).", "r²SCAN+rVV10 relaxation of a molecule in our DFT code, with the learned potential OrbMol-v2 choosing the steps, 6 runs (2 to 5 atoms): 12 to 19 s each on 16 vCPUs (AMD EPYC).", "r²SCAN+rVV10 single point of a molecule in our DFT code, with a search for lower electronic states, 6 runs (2 to 5 atoms): 30 to 95 s each on 8 vCPUs (AMD EPYC, Intel Xeon).", "rev-vdW-DF2 single point of a molecule in our DFT code, with a search for lower electronic states, 6 runs (2 to 5 atoms): 16 to 51 s each on 8 vCPUs (AMD EPYC, AMD EPYC 9755).", "RPBE single point of a molecule in our DFT code, with a search for lower electronic states, 6 runs (2 to 5 atoms): 9 to 52 s each on 8 vCPUs (AMD EPYC, Intel Xeon).", "HSE06-D3(BJ) single point of a molecule in our DFT code, with a search for lower electronic states, 4 runs (2 to 3 atoms): 19 to 109 s each on 8 vCPUs (AMD EPYC, Intel Xeon).", "ωB97M-V single point of a molecule in our DFT code, with a search for lower electronic states, 4 runs (2 to 3 atoms): 59 to 214 s each on 8 vCPUs (AMD EPYC, Intel Xeon).", "ωB97M-V single point in our DFT code, with a search for lower electronic states (141 atoms): 42 s on one H100.", "HSE06-D3(BJ) single point in our DFT code, with a search for lower electronic states (141 atoms): 18 s on one H100.", "HSE06-D3(BJ) single point of a molecule in our DFT code, with a search for lower electronic states, 2 runs (5 atoms): 11 s each on one H200.", "ωB97M-V single point of a molecule in our DFT code, with a search for lower electronic states (5 atoms): 17 s on one H100.", "ωB97M-V single point of a molecule in our DFT code, with a search for lower electronic states (5 atoms): 17 s on one H200.", "r²SCAN+rVV10 single point of the bulk crystal in our DFT code, with a search for lower electronic states (6 atoms): 3 s on 16 vCPUs (AMD EPYC).", "rev-vdW-DF2 single point of the bulk crystal in our DFT code, with a search for lower electronic states (6 atoms): 4 s on 16 vCPUs (AMD EPYC).", "RPBE single point of the bulk crystal in our DFT code, with a search for lower electronic states (6 atoms): 3 s on 16 vCPUs (AMD EPYC).", "HSE06-D3(BJ) single point of the bulk crystal in our DFT code, with a search for lower electronic states (6 atoms): 47 s on 16 vCPUs (AMD EPYC).", "ωB97M-V single point of the bulk crystal in our DFT code, with a search for lower electronic states (6 atoms): 15 s on one H200."]}